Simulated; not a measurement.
{"formula": "Cs2CoFeS4", "space_group": "Fddd", "property": "plasma frequency and Fermi velocity", "method": {"name": "r²SCAN+rVV10", "program": "The DFT code and BoltzTraP2 26.3.1", "known_error": "In our tests on 28 metals, its plasma frequencies missed the measured ones by 13% in the median and were mostly too high, most of all in the magnets Fe and FeSn, at 1.7 and 2.6 times the measured."}, "notes": ["BoltzTraP2 interpolated the bands from 237 irreducible k-points. The sums over the Fermi surface are at 300 K, without spin–orbit coupling. The plasma frequency is Drude's, unscreened. All electrons are taken to have one mean free path λ, which isn't calculated. Correlations that make electrons heavier are left out.", "These are the figures of the magnetic order that is given, and can change much with that order.", "The remaining notes are on the crystal's structure and ground state.", "Without a U, r²SCAN+rVV10 can turn an insulating sulfide or selenide with moments into a metal, as r²SCAN did GaV₄S₈ in our tests, though most such metals had no gap in HSE06 either.", "r²SCAN+rVV10 can give a metal moments that are too large, or that the real one lacks, and can choose the wrong order."], "caution": "The crystal's structure or ground state is in some doubt; see the notes after the results.", "values": {"plasma_frequency_eV": 0.7, "rms_fermi_velocity_1e5_m_per_s": 1.3, "resistivity_times_mean_free_path_1e-16_ohm_m2": 144, "lowest_plasma_frequency_eV": 0.4, "highest_plasma_frequency_eV": 1.06, "resistivity_times_mean_free_path_along_best_axis_1e-16_ohm_m2": 71.8, "resistivity_times_mean_free_path_along_worst_axis_1e-16_ohm_m2": 295, "spin_polarisation_of_current_percent": 100}, "structure": {"origin_choice": 2, "cell": {"a": 5.474, "b": 13.691, "c": 24.159}, "sites": [["Cs", "16g", 0.125, 0.125, 0.4483], ["Co", "8a", 0.125, 0.125, 0.125], ["Fe", "8b", 0.125, 0.125, 0.625], ["S", "32h", 0.1273, 0.2842, 0.9252]], "relaxed_in": "r²SCAN+rVV10", "starting_structure": "a calculated one from the Alexandria database"}, "ground_state": {"method": "r²SCAN+rVV10", "program": "dft", "energy_above_hull_meV_per_atom": 13, "magnetic_order": "ferrimagnetic", "kind_of_order_is_decided_in_this_method": false}, "notes_on_the_results": {"notes": ["The plasma frequency is 1.06 eV along a, 0.42 along c and 0.40 along b, with a root mean square of 0.70.", "The resistivity times λ is 71.8 × 10⁻¹⁶ Ω m² along a, 281 along b and 295 along c, with a harmonic mean of 144.", "The mean plasma frequency is 0.70 eV for the majority spin and 0.00 eV for the minority spin, which add in squares. In these sums the two spins have 0.31 and 0.00 states per eV and atom. With one relaxation time, the current's spin polarisation is 100%, in favour of the majority spin.", "The remaining notes are on the crystal's structure and ground state.", "The magnetic order is undecided, since the lowest states are too close to rank with confidence."]}, "run_times": {"this_property": ["r²SCAN+rVV10 single point with band energies, 5 runs (16 atoms, 225 k-points, spin-polarised): from 43 s (bands at 42 k-points) to 95 s (bands at 320 k-points) on 16 vCPUs (Intel Xeon), summing to 6.2 min.", "BoltzTraP2, band interpolation and Boltzmann transport, 3 runs (16 atoms, 5 bands): from 2 s (112 irreducible k-points) to 3 s (237 irreducible k-points) on 4 vCPUs, summing to 8 s.", "Together these used 1.7 vCPU-hours."]}}